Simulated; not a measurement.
{"formula": "C6H6Br2", "space_group": "P3_221", "property": "Bader charges", "method": {"name": "r²SCAN+rVV10, with Bader's analysis of the density", "program": "our DFT code", "known_error": "In our tests on over 100 crystals, our DFT code's and VASP's mean charges of an element differed by 0.01 e in the median, and by about 0.3 e at most, in perchlorates, where our DFT code's match a calculation with all the electrons."}, "notes": ["A Bader charge is not an oxidation state: in a salt it's usually smaller, and in an alloy it also counts how the atoms share the space.", "Our own script averages the atoms' charges, and gives any maximum of the density on a bond between two like atoms of a non-metal or metalloid to those atoms.", "The remaining notes are on the crystal's structure and ground state.", "In a crystal of molecules, the gap in r²SCAN+rVV10 was typically 35 to 45% narrower than by G₀W₀ in our tests."], "values": {"mean_charges_e": {"C": -0.05, "H": 0.07, "Br": -0.06}, "mean_basin_volumes_Å3": {"C": 11.2, "H": 6.6, "Br": 35.3}}, "structure": {"cell": {"a": 8.515, "c": 8.484}, "sites": [["C", "3a", 0.1195, 0, "2/3"], ["C", "3a", 0.4472, 0, "2/3"], ["C", "6c", 0.1217, 0.8414, 0.6334], ["C", "6c", 0.159, 0.4446, 0.2987], ["H", "3a", -0.0078, 0, "2/3"], ["H", "3a", 0.5745, 0, "2/3"], ["H", "6c", -0.004, 0.7172, 0.609], ["H", "6c", 0.2835, 0.5703, 0.2745], ["Br", "6c", 0.0453, 0.3904, 0.9669]], "relaxed_in": "r²SCAN+rVV10", "starting_structure": "a measured one from the Crystallography Open Database"}, "ground_state": {"method": "r²SCAN+rVV10", "program": "our DFT code", "energy_above_hull_meV_per_atom": 150, "magnetic_order": "none"}, "notes_on_the_results": {"notes": ["The remaining notes are on the crystal's structure and ground state.", "Its volume ends 7% smaller than in the measured structure from which it began. The calculation leaves out thermal and zero-point expansion."]}, "run_times": {"this_property": ["Our DFT code, r²SCAN+rVV10 single point with Bader charges (42 atoms, 5×5×5 k-mesh): 23 s on 16 vCPUs (Intel Xeon)."]}}